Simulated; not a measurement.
{"material": "amorphous P₁₀As₈Se₆₆Te₁₆", "family": "selector and phase-change alloys", "design": {"base": "Se", "second": "As", "second_percent": 8, "third": "P", "third_percent": 10, "fourth": "Te", "fourth_percent": 16}, "nominal_atomic_percent": {"As": 8.0, "P": 10.0, "Se": 66.0, "Te": 16.0}, "method": "One cell of this glass, which learned potentials quenched from the melt and DFT then relaxed. One cell's values scatter about the glass's. The melts were cooled under a load, which was chosen to bring six trial glasses near their measured densities. So fast a quench leaves more disorder than a real glass has, and the composition may really crystallise or unmix. VASP then calculated the cells in r²SCAN+rVV10 at one k-point, without spin. A cell counts as relaxed if no force is over 0.15 eV/Å. A learned potential proposes how the ions follow a strain or a field, and directions in which it slides are pinned. That can leave one cell's modulus a fifth too high. The moduli are Voigt's averages, an upper bound. Neighbours are counted within 0.4 Å of the sum of their covalent radii but not across four-membered rings, and their means are over the atoms. The mean bond length averages each kind of bond's median. The formation energy is from the elements' crystals and molecules, whose runs had their own cutoff and k-meshes, with no correction. The electrons' responses are plain r²SCAN's. The spectrum is of independent electrons on a finer mesh, with the empty bands raised by HSE06's shift. Tauc's line is fitted where α is 100,000 to 400,000 per cm. The index is at 1550 nm, from that spectrum alone. The index leaves out the defects' absorption, below the Tauc gap or under 0.25 eV in r²SCAN. A nearly gapless cell's index can be a fifth from the others'.", "check_against_measurements": {"summary": "Against measurements on chalcogenide films and glasses, this method's mean error, and its root-mean-square error in a change, were: density 3% low and 4% (32 cases, and 1 with no value); Young's modulus 14% low and 20% (32 cases); index 7% high and 11% (18 cases); dielectric constant κ 4% high and 24% (8 cases, and 2 with no value); Tauc gap 22% low and 29% (27 cases). Over amorphous materials of all sorts, they were 1% high and 2% for 50 bond lengths, and 1% high and 13% for 53 coordination numbers. Between like materials the Tauc gap did no better than predicting no change. There were too few cases to judge dielectric constant κ. No formation energy or thermal conductivity was compared.", "properties": {"density": {"bar": "met", "least_change_taken_as_resolved": "10%"}, "Young's modulus": {"bar": "missed, with an error in a change of 20%, against a bar of 13% and 44% for predicting no change", "least_change_taken_as_resolved": "22%"}, "refractive index": {"bar": "missed, with an error in a change of 11%, against a bar of 3.5% and 22% for predicting no change", "least_change_taken_as_resolved": "13%"}, "mean bond length": {"bar": "missed, with an error in a change of 2.7% among films, against a bar of 2% and 22% for predicting no change", "least_change_taken_as_resolved": "4%"}, "mean coordination number": {"bar": "missed, with an error in a change of 13% (15% among films), against a bar of 10% and 69% for predicting no change", "least_change_taken_as_resolved": "17%"}}, "failed": {"Tauc gap, between like materials": "an error in a change of 29%, against a bar of 9% and 24% for predicting no change"}}, "atoms_in_the_cell": {"As": 8, "P": 10, "Se": 66, "Te": 16}, "density_g_per_cm3": 4.483, "youngs_modulus_gpa": 16.299, "mean_coordination": 2.22, "mean_bond_length_angstrom": 2.42, "formation_energy_ev_per_atom": 0.044, "static_dielectric_constant": 16.469, "refractive_index": 3.101, "tauc_gap_ev": 0.936, "bulk_modulus_gpa": 13.668, "shear_modulus_gpa": 6.263, "electronic_dielectric_constant": 9.533, "hse06_gap_between_levels_at_gamma_ev": 1.366, "failures": [], "structure_from_the_learned_potential": {"cubic_cell_side_angstrom": 14.523, "positions_angstrom": {"As": [[5.607, 14.106, 0.178], [14.43, 2.49, 11.016], [7.764, 12.835, 2.439], [7.369, 5.388, 5.372], [7.3, 10.607, 11.779], [9.029, 12.318, 6.037], [10.62, 14.36, 10.919], [1.178, 11.985, 5.375]], "P": [[5.859, 8.791, 14.449], [9.25, 7.729, 13.089], [11.769, 1.225, 9.281], [9.375, 5.344, 2.745], [1.002, 3.154, 5.502], [9.249, 10.528, 0.101], [11.856, 7.474, 10.485], [0.496, 12.534, 11.473], [7.964, 12.705, 9.26], [10.284, 6.052, 14.21]], "Se": [[2.71, 4.952, 1.087], [13.832, 12.037, 6.848], [0.102, 1.6, 2.547], [11.069, 8.762, 12.256], [10.942, 7.103, 1.5], [7.38, 3.922, 8.486], [7.647, 0.385, 1.236], [6.542, 2.024, 7.234], [8.881, 4.47, 0.492], [0.006, 14.291, 12.899], [6.313, 2.887, 13.044], [12.006, 9.241, 8.936], [6.139, 6.87, 13.49], [3.942, 8.692, 1.166], [0.876, 9.208, 7.927], [5.35, 9.332, 6.827], [10.956, 1.118, 1.985], [1.779, 11.241, 12.903], [12.764, 7.847, 5.553], [0.901, 5.24, 6.444], [14.448, 4.74, 9.986], [6.99, 12.816, 7.233], [11.409, 4.563, 3.575], [8.299, 10.311, 4.86], [0.229, 9.832, 13.801], [4.283, 6.106, 3.953], [11.053, 3.252, 9.433], [5.212, 10.423, 13.06], [13.993, 0.987, 9.179], [2.273, 2.017, 11.013], [2.664, 13.367, 6.713], [7.47, 9.562, 1.345], [0.442, 3.858, 3.44], [9.014, 4.457, 6.912], [3.335, 3.058, 5.498], [7.723, 3.798, 3.604], [4.701, 12.167, 3.614], [1.944, 9.734, 5.896], [8.227, 6.733, 11.35], [14.008, 9.785, 2.553], [14.041, 13.153, 2.087], [2.186, 14.015, 1.562], [11.046, 0.061, 7.384], [3.866, 7.322, 9.721], [11.612, 4.963, 12.769], [9.992, 11.867, 1.759], [5.41, 4.104, 11.295], [8.375, 12.164, 13.285], [13.177, 11.657, 10.886], [5.845, 0.608, 12.521], [11.044, 8.088, 7.108], [9.981, 6.45, 9.678], [6.096, 12.235, 10.473], [2.541, 3.37, 13.961], [8.577, 14.004, 4.358], [14.02, 6.508, 0.023], [3.156, 7.123, 12.897], [2.044, 13.07, 10.097], [10.376, 1.267, 12.855], [7.731, 9.022, 6.732], [4.217, 1.011, 1.45], [4.787, 1.254, 8.505], [8.564, 0.348, 9.761], [8.699, 6.998, 4.163], [3.239, 11.987, 1.587], [9.516, 11.298, 9.491]], "Te": [[5.127, 4.64, 2.084], [12.908, 2.233, 0.83], [2.984, 3.059, 8.09], [0.474, 7.44, 2.21], [10.932, 2.227, 4.314], [0.678, 7.551, 12.471], [9.324, 3.547, 12.264], [4.744, 8.685, 3.586], [13.231, 4.631, 7.746], [12.963, 14.258, 5.778], [3.957, 14.322, 4.721], [4.363, 7.029, 7.23], [2.779, 4.652, 11.659], [2.551, 9.598, 9.783], [11.827, 9.573, 3.869], [12.972, 12.874, 14.351]]}}, "structure_relaxed_by_dft": {"cubic_cell_side_angstrom": 14.461, "positions_angstrom": {"As": [[5.744, 14.092, 0.058], [14.329, 2.433, 10.967], [7.808, 12.93, 2.317], [7.257, 5.205, 5.338], [7.364, 10.509, 11.672], [8.845, 12.275, 5.956], [10.522, 14.276, 10.798], [1.26, 11.968, 5.256]], "P": [[5.817, 8.717, 14.394], [9.133, 7.717, 13.076], [11.681, 1.195, 9.184], [9.287, 5.236, 2.759], [1.127, 3.126, 5.652], [9.228, 10.387, 0.196], [11.787, 7.534, 10.497], [0.548, 12.345, 11.35], [7.875, 12.667, 9.183], [10.197, 6.092, 14.225]], "Se": [[2.607, 4.98, 1.106], [13.784, 11.865, 6.657], [0.381, 1.935, 2.427], [10.889, 8.835, 12.197], [10.807, 7.202, 1.568], [7.314, 3.885, 8.514], [7.832, 0.497, 1.033], [6.422, 1.991, 7.26], [8.816, 4.449, 0.535], [0.255, 14.09, 12.853], [6.069, 2.98, 13.056], [12.078, 9.276, 8.944], [6.145, 6.766, 13.571], [3.858, 8.713, 1.09], [0.948, 9.17, 7.8], [5.306, 9.125, 6.544], [11.073, 1.072, 2.091], [1.759, 11.037, 12.818], [12.702, 7.706, 5.575], [0.924, 5.253, 6.491], [14.272, 4.698, 9.922], [6.802, 12.698, 7.201], [11.381, 4.601, 3.561], [8.113, 10.298, 4.731], [14.408, 10.203, 13.925], [4.13, 6.109, 3.956], [10.988, 3.224, 9.343], [5.229, 10.293, 12.924], [13.9, 0.936, 9.117], [2.216, 1.936, 10.999], [2.685, 13.34, 6.663], [7.372, 9.526, 1.401], [0.521, 3.995, 3.634], [8.932, 4.443, 6.923], [3.43, 3.066, 5.634], [7.759, 3.628, 3.567], [4.845, 12.135, 3.584], [1.964, 9.678, 5.726], [8.18, 6.605, 11.356], [13.676, 9.803, 2.504], [14.052, 13.134, 2.207], [2.418, 14.086, 1.532], [11.022, 14.432, 7.313], [3.973, 7.33, 9.688], [11.467, 4.98, 12.684], [9.996, 11.754, 1.824], [5.347, 4.162, 11.206], [8.433, 12.01, 13.266], [13.054, 11.646, 10.85], [5.841, 0.709, 12.358], [11.022, 8.033, 7.178], [9.902, 6.597, 9.59], [6.107, 12.228, 10.553], [2.359, 3.447, 13.894], [8.519, 14.038, 4.307], [13.989, 6.245, 0.168], [3.005, 7.108, 12.829], [2.028, 12.763, 9.853], [10.259, 1.235, 12.722], [7.73, 8.945, 6.583], [4.425, 1.071, 1.398], [4.747, 1.18, 8.602], [8.511, 0.378, 9.535], [8.513, 6.896, 4.1], [3.361, 12.015, 1.545], [9.449, 11.262, 9.41]], "Te": [[4.998, 4.576, 2.15], [12.887, 2.356, 0.886], [2.834, 2.93, 8.228], [0.392, 7.563, 2.203], [10.982, 2.287, 4.395], [0.494, 7.32, 12.517], [9.287, 3.581, 12.19], [4.697, 8.623, 3.515], [13.152, 4.548, 7.652], [12.939, 14.142, 5.698], [4.081, 14.25, 4.706], [4.455, 6.859, 7.236], [2.77, 4.744, 11.637], [2.695, 9.683, 9.54], [11.616, 9.397, 3.966], [13.192, 12.67, 14.447]]}}, "run_times": ["melt and quench on a learned NEP in LAMMPS, and an anneal on PET-MAD-S 1.6, 6 runs (100 atoms): 688 to 1,345 s each on 4 vCPUs (AMD EPYC, Intel Xeon).", "r²SCAN+rVV10 relaxation in VASP, 6 runs (100 atoms): 894 to 1,771 s each on 16 vCPUs (AMD EPYC).", "r²SCAN response to a field in VASP, 4 runs (100 atoms): 1,353 to 6,742 s each on 16 vCPUs (AMD EPYC, Intel Xeon).", "r²SCAN+rVV10 force constants in VASP, 3 runs (100 atoms): 607 to 935 s each on 16 vCPUs (AMD EPYC).", "r²SCAN+rVV10 elastic constants in VASP, 6 runs (100 atoms): 871 to 1,468 s each on 16 vCPUs (AMD EPYC, Intel Xeon).", "HSE06 levels in VASP, 4 runs (100 atoms): 235 to 352 s each on 16 vCPUs (AMD EPYC).", "r²SCAN optical spectrum in VASP, 4 runs (100 atoms): 544 to 699 s each on 16 vCPUs (AMD EPYC, Intel Xeon)."]}